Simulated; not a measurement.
{"formula": "HfTiPd4Al2", "space_group": "P-6m2", "property": "plasma frequency and Fermi velocity", "method": {"name": "r²SCAN", "program": "The DFT code and BoltzTraP2 26.3.1", "known_error": "In our tests on 28 metals, its plasma frequencies missed the measured ones by 13% in the median and were mostly too high, most of all in the magnets Fe and FeSn, at 1.7 and 2.6 times the measured."}, "notes": ["BoltzTraP2 interpolated the bands from 150 irreducible k-points. The sums over the Fermi surface are at 300 K, without spin–orbit coupling. The plasma frequency is Drude's, unscreened. All electrons are taken to have one mean free path λ, which isn't calculated. Correlations that make electrons heavier are left out."], "structure": {"cell": {"a": 4.236, "c": 8.393}, "sites": [["Hf", "1a", 0, 0, 0], ["Ti", "1d", "1/3", "2/3", 0.5], ["Pd", "2g", 0, 0, 0.3394], ["Pd", "2h", "1/3", "2/3", 0.1669], ["Al", "2i", "2/3", "1/3", 0.2641]], "relaxed_in": "r²SCAN", "starting_structure": "a calculated one from the Open Quantum Materials Database"}, "values": {"plasma_frequency_eV": 4.06, "rms_fermi_velocity_1e5_m_per_s": 3.87, "resistivity_times_mean_free_path_1e-16_ohm_m2": 12.6, "lowest_plasma_frequency_eV": 3.17, "highest_plasma_frequency_eV": 4.44, "resistivity_times_mean_free_path_along_best_axis_1e-16_ohm_m2": 10.7, "resistivity_times_mean_free_path_along_worst_axis_1e-16_ohm_m2": 19.0}, "ground_state": {"method": "r²SCAN", "program": "dft", "energy_above_hull_meV_per_atom": 36, "magnetic_order": "none"}, "notes_on_the_results": {"notes": ["The plasma frequency is 4.44 eV in the ab plane and 3.17 along c, with a root mean square of 4.06. On their own k-mesh, these sums have 0.69 states per eV and atom at the Fermi level.", "The resistivity times λ is 10.7 × 10⁻¹⁶ Ω m² in the ab plane and 19.0 along c, with a harmonic mean of 12.6."]}, "run_times": {"this_property": ["r²SCAN single point with band energies, 2 runs (8 atoms, 405 k-points): 20 s (bands at 64 k-points) and 28 s (bands at 150 k-points) on 4 vCPUs (AMD EPYC).", "r²SCAN single point with band energies (8 atoms, 405 k-points, bands at 320 k-points): 19 s on 16 vCPUs (AMD EPYC).", "BoltzTraP2, band interpolation and Boltzmann transport, 2 runs (8 atoms, 5 bands): 4 s (64 irreducible k-points) and 4 s (150 irreducible k-points) on 4 vCPUs (Intel Xeon).", "Together these used 8.8 vCPU-minutes."]}}